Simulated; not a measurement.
{"formula": "C12H19NO2", "space_group": "Cc", "property": "Bader charges", "method": {"name": "r²SCAN+rVV10, with Bader's analysis of the density", "program": "our DFT code", "known_error": "In our tests on over 100 crystals, our DFT code's and VASP's mean charges of an element differed by 0.01 e in the median, and by about 0.3 e at most, in perchlorates, where our DFT code's match a calculation with all the electrons."}, "notes": ["Sites are numbered by element in the order of the structure's list, and are given only where an element's atoms differ by 0.05 e or more.", "A Bader charge is not an oxidation state: in a salt it's usually smaller, and in an alloy it also counts how the atoms share the space.", "Our own script averages the atoms' charges, and gives any maximum of the density on a bond between two like atoms of a non-metal or metalloid to those atoms.", "The remaining notes are on the crystal's structure and ground state.", "In a crystal of molecules, the gap in r²SCAN+rVV10 was typically 35 to 45% narrower than by G₀W₀ in our tests."], "structure": {"cell": {"a": 14.97, "b": 7.733, "c": 10.786, "beta": 127.61}, "sites": [["C", "4a", 0, 0.0255, 0], ["C", "4a", 0.0202, 0.2972, 0.8243], ["C", "4a", 0.1054, 0.1496, 0.9053], ["C", "4a", 0.1146, 0.0781, 0.0444], ["C", "4a", 0.2545, 0.4728, 0.7904], ["C", "4a", 0.271, 0.2815, 0.4497], ["C", "4a", 0.3362, 0.321, 0.8601], ["C", "4a", 0.3498, 0.1314, 0.5373], ["C", "4a", 0.4064, 0.2492, 0.2857], ["C", "4a", 0.4191, 0.3189, 0.4291], ["C", "4a", 0.4482, 0.3654, 0.8938], ["C", "4a", 0.4554, 0.1753, 0.5519], ["H", "4a", 0.0213, 0.2769, 0.1695], ["H", "4a", 0.0109, 0.011, 0.6067], ["H", "4a", 0.0081, 0.3337, 0.7169], ["H", "4a", 0.0544, 0.4118, 0.8994], ["H", "4a", 0.081, 0.2749, 0.4608], ["H", "4a", 0.082, 0.0442, 0.8228], ["H", "4a", 0.1514, 0.1765, 0.1365], ["H", "4a", 0.1716, 0.033, 0.5948], ["H", "4a", 0.1879, 0.1952, 0.9439], ["H", "4a", 0.1804, 0.4475, 0.7845], ["H", "4a", 0.2253, 0.5018, 0.171], ["H", "4a", 0.3072, 0.0145, 0.4682], ["H", "4a", 0.2976, 0.2105, 0.7806], ["H", "4a", 0.3662, 0.1135, 0.6499], ["H", "4a", 0.3543, 0.2822, 0.9711], ["H", "4a", 0.3515, 0.1354, 0.2419], ["H", "4a", 0.3635, 0.3458, 0.1918], ["H", "4a", 0.4339, 0.3906, 0.7824], ["H", "4a", 0.4889, 0.0627, 0.532], ["O", "4a", 0.019, 0.2813, 0.4677], ["O", "4a", 0.1837, 0.3139, 0.4341], ["N", "4a", 0.3097, 0.3747, 0.3864]], "relaxed_in": "r²SCAN+rVV10", "starting_structure": "a measured one from the Crystallography Open Database"}, "values": {"mean_charges_e": {"C": 0.24, "H": 0.05, "O": -1.23, "N": -1.3}, "charges_of_unlike_sites_e": {"C1": 0.02, "C2": 0.01, "C3": 0.02, "C4": 0.01, "C5": 0.36, "C6": 1.5, "C7": 0.02, "C8": -0.01, "C9": 0.01, "C10": 0.36, "C11": 0.55, "C12": -0.02, "H1": 0.04, "H2": 0.0, "H3": 0.01, "H4": 0.02, "H5": 0.63, "H6": -0.01, "H7": 0.0, "H8": 0.0, "H9": -0.01, "H10": 0.08, "H11": 0.04, "H12": 0.04, "H13": 0.01, "H14": 0.05, "H15": 0.0, "H16": 0.0, "H17": -0.02, "H18": -0.01, "H19": 0.06, "O1": -1.19, "O2": -1.28}, "mean_basin_volumes_Å3": {"C": 7.4, "H": 6.0, "O": 16.8, "N": 10.7}}, "ground_state": {"method": "r²SCAN+rVV10", "program": "our DFT code", "energy_above_hull_meV_per_atom": 91, "magnetic_order": "none"}, "run_times": {"this_property": ["Our DFT code, r²SCAN+rVV10 single point with Bader charges (68 atoms, 96 k-points): 50 s on 16 vCPUs (AMD EPYC)."]}}